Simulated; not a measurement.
{"formula": "FeCr2S4", "space_group": "Fd-3m", "property": "relaxed structure and ground state", "method": {"name": "vdW-DF2", "program": "VASP 6.6.1", "in_general": "The crystal is relaxed with density functional theory in VASP, a plane-wave PAW code, using vdW-DF2, a nonlocal van der Waals functional, with spin. DFT starts from a learned potential's guess (PET-MAD or PET-OMat) where that lies near the starting structure, and from the starting structure too where the guess goes far. A few collinear magnetic orders are tried wherever a moment survives, and the relaxation keeps the starting symmetry unless such an order lowers it. All this is at 0 K, for perfectly ordered crystals, without zero-point energy, spin–orbit coupling or a Hubbard U. VASP gives the energies, forces and stresses, and our own optimiser moves the atoms and the cell, with the stress corrected for the finite cutoff.", "caveats": ["This functional's exchange is a GGA's, which makes a magnetic insulator's gap far too narrow, or closes it. In our test rev-vdW-DF2 gave NiCl₂ 1.0 eV, where HSE06 gave 4.2.", "The ground state's runs didn't search the filling of the open d or f shell, so a state of lower energy, perhaps with a gap, may have been missed."]}, "notes": ["This functional's exchange is a GGA's, which makes a magnetic insulator's gap far too narrow, or closes it. In our test rev-vdW-DF2 gave NiCl₂ 1.0 eV, where HSE06 gave 4.2."], "values": {"volume_Å3_per_atom": 18.86, "density_g_per_cm3": 3.62, "formation_energy_eV_per_atom": -0.778, "band_gap_eV": 0.0, "magnetic_order": "ferrimagnetic", "net_spin_moment_μB_per_formula_unit": 2.0, "largest_atomic_spin_moment_μB": 3.06}, "structure": {"origin_choice": 2, "cell": {"a": 10.184}, "sites": [["Fe", "8a", 0.125, 0.125, 0.125], ["Cr", "16d", 0.5, 0.5, 0.5], ["S", "32e", 0.2582, 0.2582, 0.2582]], "relaxed_in": "vdW-DF2", "starting_structure": "a measured one from the Crystallography Open Database", "before_relaxation": {"space_group": "Fd-3m", "origin_choice": 2, "cell": {"a": 9.998}, "sites": [["Fe", "8a", 0.125, 0.125, 0.125], ["Cr", "16d", 0.5, 0.5, 0.5], ["S", "32e", 0.258, 0.258, 0.258]]}}, "measured": ["Measured at an unlisted temperature: a = 9.998 Å (Riedel et al., Journal of Solid State Chemistry, 1981; COD 9012149). The relaxed volume is 5.7% larger. In the measured cell, the relaxed fractional coordinates put every atom within 0.01 Å of its measured place."], "notes_on_the_results": {"notes": ["Relaxed FeCr₂S₄: space group Fd-3m, 14 atoms in the primitive cell, 18.86 Å³ per atom, 3.62 g/cm³", "Neighbours: Fe has 4 S at 2.35 Å [FeS₄ tetrahedron]. Cr has 6 S at 2.46 Å [CrS₆ octahedron, angles 86 to 94°]. S has 1 Fe at 2.35 Å and 3 Cr at 2.46 Å. The shortest Cr–Cr distance is 3.60 Å.", "Formation energy: −0.778 eV per atom, from ferromagnetic bcc Fe (space group Im-3m), antiferromagnetic bcc Cr (space group Im-3m) and orthorhombic S₈ (space group Fddd).", "Magnetism: ferrimagnetic, with a net moment of 2.00 μB per formula unit (μ₀M = 0.177 T). Spins are parallel out to 3.60 Å, and opposed in all of the Cr–Fe pairs at 4.22 Å and in none of the Fe–Fe pairs at 4.41 Å. The moments within atomic spheres, whose radii are about 0.4 of each atom's shortest bond and so grow with it, are Fe −3.06, Cr 2.65, S −0.11 μB.", "This is the lowest state found from 18 collinear starts. On the structure relaxed from parallel spins, rougher runs with fewer k-points give the states these energies in meV per Fe or Cr atom, by the share of pairs that are opposed: this order (none of Cr–Cr at 3.63 Å, all of Cr–Fe at 4.26 Å and none of Fe–Fe at 4.45 Å), −103; half of Cr–Cr at 3.63 Å, 3/4 of Cr–Fe at 4.26 Å and none of Fe–Fe at 4.45 Å, −74; none of Cr–Cr at 3.63 Å, half of Cr–Fe at 4.26 Å and all of Fe–Fe at 4.45 Å, −62; parallel, 0. With each relaxed and with the full k-points, this state lies 109 meV per Fe or Cr atom below parallel spins. The list leaves out further states, from −58 up.", "The Fe ions lie on a symmetry axis with their d level partly filled. Uniform strains that split it led to no clearly lower state, but no run started from a Jahn–Teller distortion that alternates from ion to ion. So vdW-DF2 could have missed a gap that needs such a distortion, or an order of the orbitals or charges.", "Band gap (vdW-DF2): none, so it is a metal. The density of states at the Fermi level, averaged over about 0.1 eV, is 0.62 per eV per atom. Its spin polarisation is 100%, in favour of the majority spin. It is a half-metal: the minority spin has a gap of 0.65 eV, with the Fermi level 0.20 eV above the gap's lower edge."]}, "run_times": {"this_calculation": ["VASP, vdW-DF2 single point, 22 runs (14 atoms): from 68 s to 9.8 min (both of those: 3×3×3 k-mesh, spin-polarised, light settings) on 16 vCPUs, summing to 68 min.", "VASP, vdW-DF2 single point (28 atoms, 54 k-points, spin-polarised, light settings): 10 min on 32 vCPUs (AMD EPYC).", "The learned potential PET-OMat, finite-difference Hessian to precondition DFT's relaxation, 2 runs (14 atoms): 9 to 10 s each on 4 vCPUs (AMD EPYC).", "VASP, vdW-DF2 relaxation, 2 runs (14 atoms, spin-polarised, 3 steps): 6.6 min (4×4×4 k-mesh) and 8.3 min (5×5×5 k-mesh) on 16 vCPUs (AMD EPYC).", "VASP, vdW-DF2 single point with band energies (14 atoms, 6×6×6 k-mesh, bands at 34 k-points, spin-polarised): 13 min on 16 vCPUs (AMD EPYC).", "Together these used 31 vCPU-hours."]}}